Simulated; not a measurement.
{"formula": "NaPb2IO6", "space_group": "P2_1/c", "property": "spin–orbit splittings at the band edges", "method": {"name": "r²SCAN with spin–orbit coupling", "program": "dft", "known_error": "In our tests on 11 semiconductors with no atom heavier than tellurium, r²SCAN's split-off energies were typically 5% under the measured ones (in Carrier and Wei, arXiv:cond-mat/0403409), while its gaps are usually too narrow, and its spin splittings have had only one test against measurement (Sakano et al., arXiv:1205.3005)."}, "notes": ["The bands, and so the gap, were made self-consistent with spin–orbit coupling, with no atom moved.", "The crystal has an inversion, which with time reversal keeps every level twofold, so no band's spins are split.", "Coordinates of k are in the reciprocal axes of the conventional cell.", "The remaining notes are on the crystal's structure and ground state.", "The gap in r²SCAN is typically 20 to 30% too narrow, by our tests.", "With spin–orbit coupling a gap in r²SCAN is usually too narrow, so it needn't be nearer the real one than the gap without."], "values": {"r²SCAN_gap_without_the_coupling_eV": 3.42, "r²SCAN_gap_with_the_coupling_eV": 3.26, "valence_top_at": "near k = (0.23, 0.48, −0.27)", "conduction_bottom_at": "Γ", "valence_spin_splitting_meV": 0, "valence_spin_splitting_coefficient_α_eV_Å": 0, "conduction_spin_splitting_meV": 0, "conduction_spin_splitting_coefficient_α_eV_Å": 0}, "structure": {"cell": {"a": 6.023, "b": 5.687, "c": 10.15, "beta": 125.73}, "sites": [["Na", "2a", 0, 0, 0], ["Pb", "4e", 0.2652, 0.0142, 0.7589], ["I", "2d", 0.5, 0, 0.5], ["O", "4e", 0.2077, 0.0363, 0.2796], ["O", "4e", 0.3233, 0.2057, 0.5577], ["O", "4e", 0.3306, 0.7373, 0.5204]], "relaxed_in": "r²SCAN", "starting_structure": "a calculated one from the Materials Project"}, "ground_state": {"method": "r²SCAN", "program": "dft", "energy_above_hull_meV_per_atom": 0, "magnetic_order": "none"}, "notes_on_the_results": {"notes": ["Without the coupling, neither edge is a threefold level that lies clear of the other bands, so no split-off energy is given."]}, "run_times": {"this_property": ["r²SCAN+SOC single point with band energies (20 atoms, 36 k-points, with a search for the band edges over many further k-points): 15 s on 16 vCPUs (AMD EPYC)."]}}